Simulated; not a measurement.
{"formula": "Ba6Pd5O15", "space_group": "C2", "property": "spin–orbit splittings at the band edges", "method": {"name": "r²SCAN with spin–orbit coupling", "program": "dft", "known_error": "In our tests on 11 semiconductors with no atom heavier than tellurium, r²SCAN's split-off energies were typically 5% under the measured ones (in Carrier and Wei, arXiv:cond-mat/0403409), while its gaps are usually too narrow, and its spin splittings have had only one test against measurement (Sakano et al., arXiv:1205.3005)."}, "notes": ["The bands, and so the gap, were made self-consistent with spin–orbit coupling, with no atom moved.", "Coordinates of k are in the reciprocal axes of the conventional cell.", "The remaining notes are on the crystal's structure and ground state.", "In our tests on compounds of Rh, Ir, Pd, Pt or Au with oxygen or a halogen, the gap in r²SCAN was typically 30 to 50% narrower than HSE06's, which may itself be too wide."], "caution": "The crystal's structure or ground state is in some doubt; see the notes after the results.", "structure": {"cell": {"a": 10.86, "b": 10.07, "c": 7.379, "beta": 96.14}, "sites": [["Ba", "2a", 0, 0, 0], ["Ba", "2b", 0, 0.1735, 0.5], ["Ba", "4c", 0.1676, 0.6678, 0.8385], ["Ba", "4c", 0.1832, 0.5173, 0.3466], ["Pd", "2a", 0, 0.3973, 0], ["Pd", "4c", 0.0958, 0.8396, 0.4033], ["Pd", "4c", 0.2083, 0.3294, 0.7906], ["O", "2b", 0, 0.6873, 0.5], ["O", "4c", 0.0387, 0.4044, 0.7351], ["O", "4c", 0.0759, 0.9127, 0.6521], ["O", "4c", 0.1124, 0.7603, 0.1582], ["O", "4c", 0.143, 0.1575, 0.8528], ["O", "4c", 0.1885, 0.3982, 0.0373], ["O", "4c", 0.1878, 0.9936, 0.3039], ["O", "4c", 0.2332, 0.2674, 0.5305]], "relaxed_in": "r²SCAN", "starting_structure": "a guess, made by putting other elements into another crystal's structure, and relaxing or resizing it with learned potentials"}, "values": {"r²SCAN_gap_without_the_coupling_eV": 1.43, "r²SCAN_gap_with_the_coupling_eV": 1.41, "valence_top_at": "near k = (0.33, 0, −0.33)", "conduction_bottom_at": "near k = (0.04, 0.04, −0.17)", "valence_spin_splitting_meV": 5, "conduction_spin_splitting_meV": 12}, "ground_state": {"method": "r²SCAN", "program": "dft", "energy_above_hull_meV_per_atom": 2, "magnetic_order": "none"}, "notes_on_the_results": {"notes": ["Without the coupling, neither edge is a threefold level that lies clear of the other bands, so no split-off energy is given.", "Spins at the valence edge: the band's two branches lie 5.4 meV apart. The edge is a valley away from the k-points at which time reversal makes them meet, so it has no linear coefficient.", "Spins at the conduction edge: the band's two branches lie 12 meV apart. The edge lies 0.145 Å⁻¹ from Γ, where time reversal makes them meet, and 18 meV lower than the band there. That is more than the splitting, so the edge has been moved by something else, and no linear coefficient describes it. Close to Γ the band's branches part by 2αk, with α of 0.21 eV Å roughly along [1 0 −1] and next to nothing across it, which doesn't count as the edge's.", "The remaining notes are on the crystal's structure and ground state.", "Learned potentials relaxed some other structures of this formula and put them higher, and DFT didn't calculate them, so one may still be lower."]}, "run_times": {"this_property": ["r²SCAN+SOC single point with band energies (26 atoms, 24 k-points, with a search for the band edges over many further k-points): 2.0 min on 16 vCPUs (AMD EPYC)."]}}